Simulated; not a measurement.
{"formula": "SrNiRhGa2", "space_group": "I-4m2", "property": "relaxed structure and formation energy", "method": {"name": "r²SCAN", "program": "dft", "known_error": "On alloys and other crystals with few anions or none in our tests, it missed measured formation enthalpies by 0.05 eV per atom and volumes by 1.5% on average. Its competing phases and elements may have used any of our builds. Put on one zero, their energies agreed within 0.13 meV per atom in nine of ten, but about one magnetic run in fifty ended in another state."}, "notes": ["A learned potential took the relaxation's first steps, and DFT finished it. No distortion of lower symmetry was looked for, except any that an order of spins or orbitals brings, so the crystal may be unstable against one.", "The hull is built from a list of measured and predicted phases of these elements, in the same method. Most of those were relaxed by a learned potential and then loosely by DFT, which in a few left the potential's cell as it was.", "In our tests the cohesive energies of 22 transition metals missed by 0.4 eV per atom on average, and a compound carries its elements' errors in proportion.", "The states at the Fermi level are averaged over about 0.1 eV.", "Our list of phases has no other structure of this formula, so none was compared."], "values": {"formation_energy_eV_per_atom": -0.57, "energy_above_hull_meV_per_atom": 36, "cohesive_energy_eV_per_atom": 4.08, "band_gap_eV": 0.0, "states_at_fermi_level_per_eV_per_atom": 0.32, "unenhanced_sommerfeld_coefficient_mJ_per_K2_per_mol_of_atoms": 0.75, "density_g_per_cm3": 6.92, "volume_Å3_per_atom": 18.65, "magnetic_order": "none", "dimensions_of_bonding": 3, "is_polar": false, "nearest_neighbours_Å": {"Ni–Ga": 2.42, "Rh–Ga": 2.42, "Sr–Ga": 3.28}, "neighbours": {"Sr": "8 Ga at 3.28 Å, 4 Ni at 3.41 Å and 4 Rh at 3.41 Å", "Ni": "4 Ga at 2.42 Å, 4 Rh at 2.94 Å and 4 Sr at 3.41 Å [distorted cuboctahedron]", "Rh": "4 Ga at 2.42 Å, 4 Ni at 2.94 Å and 4 Sr at 3.41 Å [distorted cuboctahedron]", "Ga": "2 Ni at 2.42 Å, 2 Rh at 2.42 Å, 1 Ga at 2.92 Å and 4 Sr at 3.28 Å"}, "lowest_mixture_of_other_formulas": [{"formula": "SrRh2Ga2", "space_group": "Fddd", "share_of_atoms": 0.4, "formation_energy_eV_per_atom": -0.768, "structure_is_from": "the Materials Project"}, {"formula": "SrNi2Ga3", "space_group": "Cmcm", "share_of_atoms": 0.24, "formation_energy_eV_per_atom": -0.506, "structure_is_by_analogy": true}, {"formula": "SrNi3Ga2", "space_group": "P6/mmm", "share_of_atoms": 0.24, "formation_energy_eV_per_atom": -0.39, "structure_is_from": "OQMD"}, {"formula": "SrRhGa", "space_group": "P4/nmm", "share_of_atoms": 0.12, "formation_energy_eV_per_atom": -0.699, "structure_is_from": "OQMD"}], "energy_above_that_mixture_meV_per_atom": 36}, "structure": {"cell": {"a": 4.152, "c": 10.814}, "sites": [["Sr", "2a", 0, 0, 0], ["Ni", "2c", 0, 0.5, 0.25], ["Rh", "2d", 0, 0.5, 0.75], ["Ga", "4e", 0, 0, 0.3648]], "relaxed_in": "r²SCAN", "before_relaxation": {"source": "a calculated one from the Alexandria database", "space_group": "I-4m2", "cell": {"a": 4.194, "c": 10.864}, "sites": [["Sr", "2a", 0, 0, 0], ["Ni", "2c", 0, 0.5, 0.25], ["Rh", "2d", 0, 0.5, 0.75], ["Ga", "4e", 0, 0, 0.367]]}}, "notes_on_the_results": {"notes": ["The formation energy is relative to fcc Sr (ferromagnetic in r²SCAN, unlike the real metal; the moments lower that metal by about 8 meV per Sr atom), ferromagnetic fcc Ni, fcc Rh and α-Ga.", "No lower state came from starting with parallel or opposed spins."]}, "run_times": {"relaxation_and_ground_state": ["The learned potential PET-OMat, first guess at the structure, which DFT may not use (5 atoms): 9 s on 4 vCPUs (AMD EPYC).", "r²SCAN single point, 10 runs: from 8 s (5 atoms, 400 k-points, light settings) to 35 s (10 atoms, 200 k-points, spin-polarised, light settings) on 4 vCPUs (AMD EPYC), summing to 2.5 min.", "r²SCAN single point (10 atoms, 288 k-points, spin-polarised, light settings): 21 s on 16 vCPUs (AMD EPYC).", "r²SCAN relaxation (5 atoms, 400 k-points, 5 steps): 15 s on 4 vCPUs (AMD EPYC).", "r²SCAN single point with band energies (5 atoms, 512 k-points, bands at 210 k-points): 23 s on 4 vCPUs (AMD EPYC).", "Together these used 19 vCPU-minutes."]}}